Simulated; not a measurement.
{"formula": "SnP2O6", "space_group": "Cc", "property": "electric field gradients and quadrupole couplings", "method": {"name": "r²SCAN", "program": "dft", "known_error": "In our tests on 74 crystals, 83 quadrupole couplings of various elements lay typically 10% from the measured ones, and within 25% four times in five, though small ones can be far off."}, "notes": ["The gradients are for atoms at rest. Vzz is the tensor's principal value of largest size. A coupling is the size of eQVzz/h, for the isotope's tabulated quadrupole moment Q (Stone, IAEA, INDC(NDS)-0833, 2021). A site's number counts its element's sites in the structure's order.", "Spin–orbit coupling is left out, which can move the gradients at and beside Sn. In our tests it moved some heavy elements' by next to nothing, and Bi's in Bi₂Se₃ by over half.", "The remaining notes are on the crystal's structure and ground state.", "The gap in r²SCAN is typically 20 to 30% too narrow, by our tests."], "caution": "The crystal's structure or ground state is in some doubt; see the notes after the results.", "values": {"sites": {"Sn": {"Vzz_1e21_V_per_m2": -17.4, "asymmetry": 0.25}, "P1": {"Vzz_1e21_V_per_m2": -8.46, "asymmetry": 0.44}, "P2": {"Vzz_1e21_V_per_m2": -5.56, "asymmetry": 0.66}, "O1": {"Vzz_1e21_V_per_m2": 9.24, "asymmetry": 0.21, "Vzz_axis": "towards a neighbouring P", "isotope": "17O", "quadrupole_coupling_size_MHz": 5.72, "highest_NQR_line_MHz": 1.7}, "O2": {"Vzz_1e21_V_per_m2": 9.86, "asymmetry": 0.28, "Vzz_axis": "towards a neighbouring P", "isotope": "17O", "quadrupole_coupling_size_MHz": 6.1, "highest_NQR_line_MHz": 1.8}, "O3": {"Vzz_1e21_V_per_m2": 13.3, "asymmetry": 0.47, "Vzz_axis": "at 24° to its shortest bond (to P)", "isotope": "17O", "quadrupole_coupling_size_MHz": 8.25, "highest_NQR_line_MHz": 2.38}, "O4": {"Vzz_1e21_V_per_m2": 13.5, "asymmetry": 0.4, "Vzz_axis": "at 23° to its shortest bond (to P)", "isotope": "17O", "quadrupole_coupling_size_MHz": 8.35, "highest_NQR_line_MHz": 2.43}, "O5": {"Vzz_1e21_V_per_m2": 10.2, "asymmetry": 0.33, "Vzz_axis": "towards a neighbouring P", "isotope": "17O", "quadrupole_coupling_size_MHz": 6.28, "highest_NQR_line_MHz": 1.85}, "O6": {"Vzz_1e21_V_per_m2": 8.49, "asymmetry": 0.17, "Vzz_axis": "towards a neighbouring P", "isotope": "17O", "quadrupole_coupling_size_MHz": 5.26, "highest_NQR_line_MHz": 1.57}}}, "structure": {"cell": {"a": 12.898, "b": 6.93, "c": 8.568, "beta": 126.88}, "sites": [["Sn", "4a", 0, 0.1336, 0], ["P", "4a", 0.0762, 0.3701, 0.6307], ["P", "4a", 0.2125, 0.3552, 0.4517], ["O", "4a", 0.0268, 0.1739, 0.6203], ["O", "4a", 0.1335, 0.1961, 0.3103], ["O", "4a", 0.1542, 0.4387, 0.8542], ["O", "4a", 0.1994, 0.3562, 0.6237], ["O", "4a", 0.3547, 0.3541, 0.5487], ["O", "4a", 0.4867, 0.0241, 0.4964]], "relaxed_in": "r²SCAN", "starting_structure": "a calculated one from the Open Quantum Materials Database"}, "ground_state": {"method": "r²SCAN", "program": "dft", "energy_above_hull_meV_per_atom": 27, "magnetic_order": "none"}, "notes_on_the_results": {"notes": ["By Löwdin's projections, O3's p orbital along the axis of Vzz holds 1.48 electrons, and the two across it 1.80 each on average; O4's p orbital along the axis of Vzz holds 1.48 electrons, and the two across it 1.81 each on average; O5's p orbital along the axis of Vzz holds 1.52 electrons, and the two across it 1.78 each on average. These counts move charge from anions to cations, so they compare only between sites with like neighbours, and to about 0.03 electron. In our tests such counts followed large changes of a gradient, but not always those of about 10%.", "The remaining notes are on the crystal's structure and ground state.", "Another structure of this formula, one from the Materials Project in space group Pbca, lies 12 meV per atom below the crystal."]}, "run_times": {"this_property": ["r²SCAN single point with electric field gradients (18 atoms, 135 k-points): 10 s on 16 vCPUs (AMD EPYC).", "r²SCAN single point (18 atoms, 135 k-points): 15 s on 16 vCPUs (AMD EPYC).", "Together these used 6.7 vCPU-minutes."]}}